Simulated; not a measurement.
{"formula": "Hf2WFe5B2", "space_group": "P4/mbm", "property": "orbital make-up of the electronic states", "method": {"name": "r²SCAN, with Löwdin's projections of the states", "program": "our DFT code", "known_error": "In our tests on 61 crystals, our DFT code and VASP agreed within 0.05 eV on a centre and 1 point on a share nine times in ten, but another choice of orbitals often changes a share by 10 to 60% of itself, and typically moves a centre by 0.1 eV, or by 0.3 for an early metal's d and 0.7 for a metal's p."}, "notes": ["Our DFT code projects the states on free atoms' orbitals, made orthogonal by Löwdin's method, and our own script averages over energy, so counts and shares are approximate.", "A shell's centre is the mean energy of the middle 80% of its filled states, over all its element's atoms, and its marks are the means around their 10% and 90% points. Its count includes its share of the bonds, so a formally empty shell has one too.", "Energies are from the Fermi level, and states are counted down to −12 eV, or −17 for Hf 5d, W 5d and B 2p. A shell may have gaps between its marks, so its centre is a mean and needn't be a level. Weight in a distant band can pull a mark far out, and the centre too.", "Densities of states are of both spins, and are converged to about 5%, except beside narrow peaks and in dips. Those at the Fermi level are averaged over about 0.1 eV, so beside a steep edge they take in its tail.", "The rest of the states lies in shells that aren't named, such as most elements' outer s, or in no orbital, as between the atoms. Most metals' empty p shells aren't projected on, so their neighbours' counts and shares take in part of that weight.", "These states are calculated without spin–orbit coupling, which would split Hf 5d and W 5d.", "The remaining notes are on the crystal's structure and ground state.", "r²SCAN puts the magnetic metals Cr, Fe and Co too low in energy beside many of their compounds, so one that has been made can seem unstable, most of all where that element is among its competing phases."], "caution": "The crystal's structure or ground state is in some doubt; see the notes after the results.", "values": {"filled_shells": {"Hf 5d": {"electrons_per_atom": 3.1, "centre_eV": -3.04, "lower_mark_eV": -6.4, "upper_mark_eV": -1.2}, "W 5d": {"electrons_per_atom": 4.9, "centre_eV": -3.53, "lower_mark_eV": -5.2, "upper_mark_eV": -2.0}, "Fe 3d": {"electrons_per_atom": 6.9, "centre_eV": -2.16, "lower_mark_eV": -4.4, "upper_mark_eV": -0.8}, "B 2p": {"electrons_per_atom": 2.7, "centre_eV": -4.2, "lower_mark_eV": -6.5, "upper_mark_eV": -1.8}}, "states_at_the_fermi_level_per_eV_per_atom": 0.093, "mean_states_per_eV_per_atom_in_ranges_from_the_fermi_level": {"−1.5 to 0 eV": 1.01, "−0.3 to 0 eV": 0.15, "0 to 0.3 eV": 0.19, "0 to 1.5 eV": 0.86}, "shares_at_the_fermi_level_percent": {"Fe 3d": 67, "Hf 5d": 11, "B 2p": 5, "W 5d": 4, "the rest": 13}, "states_at_the_fermi_level_per_eV_per_atom_of_its_element": {"Hf 5d": 0.051, "W 5d": 0.039, "Fe 3d": 0.12, "B 2p": 0.022}}, "structure": {"cell": {"a": 8.828, "c": 2.946}, "sites": [["Hf", "4g", 0.1749, 0.6749, 0], ["W", "2a", 0, 0, 0], ["Fe", "2c", 0, 0.5, 0.5], ["Fe", "8j", 0.0688, 0.2188, 0.5], ["B", "4g", 0.3819, 0.8819, 0]], "relaxed_in": "r²SCAN", "starting_structure": "a calculated one from the Alexandria database"}, "ground_state": {"method": "r²SCAN", "program": "our DFT code", "energy_above_hull_meV_per_atom": 160, "magnetic_order": "antiferromagnetic", "kind_of_order_is_decided_in_this_method": false}, "notes_on_the_results": {"notes": ["Within 1.5 eV of the Fermi level the density of states, per eV and atom and averaged over about 0.1 eV, is highest (1.78) at −1.40 eV. It stays above half of that from −2.28 to −0.63 eV, which reaches beyond those 1.5 eV. Within 1.5 eV of the Fermi level it is lowest (0.089) at −0.05 eV.", "The remaining notes are on the crystal's structure and ground state.", "The magnetic order is undecided, since the lowest states are too close to rank with confidence. DFT often gives a metal weak moments that the real one lacks, so this one's may not be real."]}, "run_times": {"this_property": ["Our DFT code, r²SCAN single point with density of states (20 atoms, 192 k-points, 1,408-point k-mesh for the density of states, spin-polarised): 6.1 min on 16 vCPUs (Intel Xeon)."]}}